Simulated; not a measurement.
{"formula": "Na3CeI4Br2", "space_group": "C2", "property": "refractive index and optical absorption", "method": {"name": "r²SCAN+U by independent particles, moved to HSE06's gap, without excitons, local fields, phonons or spin–orbit coupling", "program": "dft", "known_error": "We have no test on magnets, and in our tests on 54 other crystals with direct gaps over 1.2 eV, it missed the refractive index measured below the gap by 3% on average."}, "notes": ["Spin–orbit coupling, which is left out, splits a partly filled f shell, and may change the gap and this spectrum markedly.", "The onsets share the error of HSE06's gap. We have no test on such magnets, and in our tests on 44 magnetic insulators of 3d metals HSE06 missed the measured gap by 0.7 eV on average.", "Coordinates of k are in the reciprocal axes of the conventional cell.", "The remaining notes are on the crystal's structure and ground state.", "In our tests on UO₂, CeO₂ and CeF₃, the gap in r²SCAN+U was about 1 to 3 eV too narrow (against the measured gaps in Chen and Kaltsoyannis, J. Phys. Chem. C 126, 11426, 2022; Lukens et al., Chemical Science, 2023; and Itoh et al., Journal of Luminescence, 2009).", "r²SCAN+U can choose the wrong magnetic order, or give one to a crystal that really has none."], "caution": "Some of these results are doubtful; see the notes after them.", "structure": {"cell": {"a": 7.823, "b": 13.281, "c": 7.824, "beta": 111.05}, "sites": [["Na", "2a", 0, 0, 0], ["Na", "2a", 0, 0.3378, 0], ["Na", "2b", 0, 0.8568, 0.5], ["Ce", "2a", 0, 0.6583, 0], ["I", "4c", 0.2391, 0.6697, 0.7504], ["I", "4c", 0.248, 0.8285, 0.2542], ["Br", "4c", 0.2465, 0.4995, 0.213]], "relaxed_in": "r²SCAN+U (U = 1 eV on Ce)", "starting_structure": "a calculated one, made by putting other elements into a structure from the Materials Project or the Crystallography Open Database and relaxing it with the learned potential PET-OMat"}, "values": {"refractive_index_at_long_wavelengths": 1.73, "electronic_permittivity": 3.0, "refractive_index_at_589_nm": 1.76, "refractive_index_at_589_nm_by_polarisation": {"at 47° from c": 1.75, "along b": 1.76, "at 26° from a": 1.78}, "birefringence_at_long_wavelengths": 0.024, "birefringence_at_589_nm": 0.027, "abbe_number": 36, "onset_of_direct_absorption_at_1_per_μm_eV": 5.02, "onset_above_band_gap_eV": 0.74, "onset_of_direct_absorption_at_10_per_μm_eV": 6.05, "direct_absorption_at_589_nm_per_μm": 0, "efficiency_of_an_ideal_solar_cell_0.5_μm_thick_by_direct_absorption_percent": 0.0}, "ground_state": {"method": "r²SCAN+U", "program": "dft", "energy_above_hull_meV_per_atom": 16, "magnetic_order": "ferromagnetic", "kind_of_order_is_decided_in_this_method": false}, "notes_on_the_results": {"notes": ["Every transition is moved up by 2.19 eV, which makes the least direct gap 4.32 eV, as in HSE06. The band gap in HSE06 is 4.28 eV, and without phonons nothing is absorbed between the two.", "The transition across r²SCAN+U's least direct gap, at the zone-boundary point k = (0, 1, 0.5), is forbidden or nearly so: its Kane energy 2|p|²/m is under 0.01 eV. The first transition at that point whose mean Kane energy is 1 eV or more lies 2.52 eV higher.", "Direct absorption that is under 1 per μm, but can still matter in a thick piece, begins at the least direct gap of 4.32 eV.", "The polarisations' onsets lie close together: their spread, from where one reaches 1 per μm to where all do, is 0.03 eV.", "Up to 11 eV, the mean ε₂, smoothed by 0.1 eV, has peaks of 3.2 at 7.0 eV, 4.7 at 8.5 eV and 5.0 at 10.0 eV.", "The shift exceeds the gap that it corrects, so the strength of the absorption near the edge is uncertain. Where that absorption is strong, the index is uncertain too, even at long wavelengths. In a magnet one shift for all transitions is crude, and those within an ion's own shell, which colour many such crystals, are missing. If p, d or f levels of I form a band edge, spin–orbit coupling mixes them, which can brighten a weak or forbidden transition, though not one that parity forbids. r²SCAN+U misplaces the f levels of Ce, so the transitions from or to them are unreliable.", "The remaining notes are on the crystal's structure and ground state.", "The magnetic order is undecided, since the lowest states are too close to rank with confidence. The spins lie 7.7 Å or more apart and hardly couple, so they would be paramagnetic at all but the lowest temperatures."]}, "run_times": {"this_property": ["HSE06 single point with band energies (10 atoms, 3×3×3 k-mesh, bands at 7 k-points, spin-polarised): 7.9 min on 16 vCPUs (Intel Xeon).", "r²SCAN+U single point with independent-particle optics, 2 runs (10 atoms, 180 k-points, spin-polarised): 2.3 min (1 k-point for the optics, 34 empty bands) and 17 min (76 empty bands, k·p interpolation between the k-points) on 16 vCPUs (Intel Xeon).", "Together these used 7.3 vCPU-hours."]}}